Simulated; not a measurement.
{"formula": "K2ScInI6", "space_group": "R3", "property": "orbital make-up of the electronic states", "method": {"name": "r²SCAN+rVV10, with Löwdin's projections of the states", "program": "our DFT code", "known_error": "In our tests on 61 crystals, our DFT code and VASP agreed within 0.05 eV on a centre and 1 point on a share nine times in ten, but another choice of orbitals often changes a share by 10 to 60% of itself, and typically moves a centre by 0.1 eV, or by 0.3 for an early metal's d and 0.7 for a metal's p."}, "notes": ["Our DFT code projects the states on free atoms' orbitals, made orthogonal by Löwdin's method, and our own script averages over energy, so counts and shares are approximate.", "A shell's centre is the mean energy of the middle 80% of its filled states, over all its element's atoms, and its marks are the means around their 10% and 90% points. Its count includes its share of the bonds, so a formally empty shell has one too.", "Energies are from the valence-band top, and states are counted down to −17 eV. A shell may have gaps between its marks, so its centre is a mean and needn't be a level. Weight in a distant band can pull a mark far out, and the centre too.", "The shares of the highest filled and the lowest empty state are means over any states that are degenerate with them. Those within 0.3 eV can differ, since a flatter band nearby can outweigh that state.", "The rest of the states lies in shells that aren't named, such as most elements' outer s, or in no orbital, as between the atoms. Most metals' empty p shells aren't projected on, so their neighbours' counts and shares take in part of that weight.", "The d shell of Sc is wide enough to take in part of the neighbours' states, so its weight in the filled states can be too high.", "These states are calculated without spin–orbit coupling, which would split I 5p and In 5p.", "The remaining notes are on the crystal's structure and ground state.", "The gap of a halide in r²SCAN+rVV10 is typically 25 to 35% too narrow, by our tests."], "values": {"filled_shells": {"K 3p": {"electrons_per_atom": 6.0, "centre_eV": -13.61, "lower_mark_eV": -13.7, "upper_mark_eV": -13.6}, "Sc 3d": {"electrons_per_atom": 1.6, "centre_eV": null, "lower_mark_eV": null, "upper_mark_eV": -1.1}, "In 5s": {"electrons_per_atom": 1.9, "centre_eV": -2.7, "lower_mark_eV": -4.7, "upper_mark_eV": -0.1}, "In 5p": {"electrons_per_atom": 1.0, "centre_eV": null, "lower_mark_eV": null, "upper_mark_eV": -1.6}, "I 5p": {"electrons_per_atom": 5.5, "centre_eV": -2.01, "lower_mark_eV": -3.2, "upper_mark_eV": -1.1}}, "shares_within_0.3_eV_of_the_valence_band_top_percent": {"I 5p": 56, "In 5s": 35, "Sc 3d": 5, "the rest": 4}, "shares_within_0.3_eV_of_the_conduction_band_bottom_percent": {"Sc 3d": 86, "I 5p": 8, "In 5p": 3, "the rest": 4}, "shares_of_the_highest_filled_state_percent": {"I 5p": 57, "In 5s": 39, "the rest": 3}, "shares_of_the_lowest_empty_state_percent": {"Sc 3d": 82, "In 5p": 11, "I 5p": 3, "the rest": 5}}, "structure": {"cell": {"a": 8.472, "c": 20.693}, "sites": [["K", "3a", 0, 0, 0], ["K", "3a", 0, 0, 0.4832], ["Sc", "3a", 0, 0, 0.6987], ["In", "3a", 0, 0, 0.2058], ["I", "9b", 0.0301, 0.4129, 0.4439], ["I", "9b", 0.0752, 0.7015, 0.2823]], "relaxed_in": "r²SCAN+rVV10", "starting_structure": "a calculated one from the Alexandria database"}, "ground_state": {"method": "r²SCAN+rVV10", "program": "our DFT code", "energy_above_hull_meV_per_atom": 47, "magnetic_order": "none"}, "notes_on_the_results": {"notes": ["Part of Sc 3d lies far down, among the s bands, which pull its lower mark down to −7.1 eV, and can pull its centre too, which comes out at −2.46 eV, so neither is given as a value.", "Part of In 5p lies far down, among the s bands, which pull its lower mark down to −12.2 eV, and can pull its centre too, which comes out at −4.24 eV, so neither is given as a value.", "The highest energy at which K 3p holds most of the states is −13.57 eV, and the next band begins 0.95 eV above that."]}, "run_times": {"this_property": ["Our DFT code, r²SCAN+rVV10 single point with density of states (10 atoms, 4×4×4 k-mesh, 8×8×8 k-mesh for the density of states): 78 s on 16 vCPUs (Intel Xeon)."]}}